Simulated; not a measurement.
{"material": "amorphous Hf₀.₈Ta₀.₂O₁.₂₈N₀.₅₅ on 4H-SiC", "family": "amorphous insulators on GaN and silicon carbide", "design": {"channel": "4H-SiC", "host": "Hf", "guest": "Ta", "share": 0.2, "nitrogen": 0.3}, "what": "one cell of amorphous Hf₀.₈Ta₀.₂O₁.₂₈N₀.₅₅", "formula": "Hf28Ta7N19O45", "method": "Quenched from the melt with the learned potential PET-MAD, which also gave the vibrations, and relaxed with its cell in r²SCAN (our DFT code). The gap with vibrations is from one snapshot, so its difference from the gap at rest is noisy. A gap is at Γ. It passes over one filled level for every 20 anions, and up to as many empty ones that are spread over fewer than ten atoms. The optical permittivity is from r²SCAN in VASP.", "check_against_measurements": {"summary": "Barriers for holes were compared with 18 photoemission values from three groups, mostly of simple oxides on GaN. A change of insulator within one group's values was 0.63 eV off, against 1.03 eV for predicting no change, but among the metal oxides alone it was hardly better than predicting no change. Barriers for electrons failed the same check (1.6 eV off, no better than no change), and oxynitrides, the interface's own dipole and the other properties are unchecked.", "properties": {"barrier for holes": {"bar": "missed, with an error in a change of 0.63 eV, where 0.5 was allowed and predicting no change gives 1.03", "least_change_taken_as_resolved": "0.65 eV"}}, "failed": {"barrier for electrons": "an error in a change of 1.63 eV, against a bar of 0.50 and 1.60 for predicting no change"}}, "known_limit": "Against 12 measured cases on GaN and SiC, ten of this method's conduction edges were within about 0.8 eV, as often high as low. MgO's was about 3 eV too low, and that of an oxide of Al and Ti 1.5 eV too high. So a change in the barrier for electrons between insulators was no better than predicting none.", "caveats": ["By our own rule, a cell is partly crystallised if its cations' strongest Bragg peak is over half a perfect crystal's. Glassy ones have 0.15 to 0.4 of it, and some lie between.", "The hybrid's gaps of these glasses can miss those of real films by about 2 eV either way. Silica's is 9.9 eV against a measured 8.9 (Afanas'ev and Stesmans, 2000), and MgO's barriers on GaN are 2.3 eV for holes and 0.1 for electrons, against a measured 1.2 and 2.8 (Supardan and colleagues, 2019)."], "quench_ps": 13.8, "partly_crystallised": false, "density_g_cm3": 9.271, "optical_permittivity_zz": 5.235, "gap_ev": {"r2scan": 3.056, "hse06": 3.861, "dielectric_dependent_pbe0": 4.153, "dielectric_dependent_pbe0_with_vibrations": 4.146}, "cations": {"Hf": {"anions_around": 6.179, "median_bond_angstrom": 2.126}, "Ta": {"anions_around": 5.429, "median_bond_angstrom": 1.981}}, "largest_force_left_ev_angstrom": 0.04, "structure_from_learned_potential": {"lattice_angstrom": [[10.927, 0.0, 0.0], [0.0, 10.927, 0.0], [0.0, 0.0, 10.927]], "sites_fractional": [["O", 0.4019, 0.3962, 0.1405], ["Ta", 0.3671, 0.5219, 0.7337], ["N", 0.0657, 0.5538, 0.2481], ["O", 0.0261, 0.3767, 0.4619], ["Hf", 0.8944, 0.2731, 0.5414], ["Ta", 0.162, 0.6867, 0.672], ["N", 0.2604, 0.1402, 0.5717], ["Hf", 0.2341, 0.4875, 0.1829], ["O", 0.2931, 0.1541, 0.0742], ["O", 0.8869, 0.82, 0.3223], ["Hf", 0.6764, 0.5534, 0.4608], ["O", 0.841, 0.3163, 0.3218], ["O", 0.7768, 0.4215, 0.564], ["O", 0.0236, 0.7851, 0.0366], ["N", 0.2779, 0.5887, 0.5608], ["Hf", 0.4477, 0.7482, 0.5378], ["Hf", 0.3858, 0.0314, 0.958], ["Hf", 0.8945, 0.9375, 0.7251], ["N", 0.449, 0.9786, 0.174], ["Hf", 0.1666, 0.0577, 0.1747], ["O", 0.7077, 0.5337, 0.7907], ["O", 0.4121, 0.4721, 0.8981], ["Ta", 0.6266, 0.0102, 0.1242], ["Hf", 0.1184, 0.5365, 0.4412], ["N", 0.1967, 0.5432, 0.7836], ["O", 0.6476, 0.7337, 0.9289], ["O", 0.0885, 0.7286, 0.4069], ["O", 0.9863, 0.2228, 0.9703], ["N", 0.7305, 0.8737, 0.1278], ["Ta", 0.362, 0.1998, 0.7041], ["O", 0.0731, 0.2079, 0.2502], ["N", 0.0175, 0.6074, 0.6044], ["Hf", 0.3724, 0.7578, 0.2299], ["N", 0.4458, 0.2016, 0.8764], ["N", 0.6044, 0.7206, 0.3987], ["N", 0.2412, 0.3921, 0.3728], ["O", 0.3742, 0.8398, 0.9697], ["O", 0.232, 0.2844, 0.8096], ["O", 0.5936, 0.0137, 0.3923], ["Ta", 0.4242, 0.0291, 0.3371], ["Hf", 0.6491, 0.7125, 0.7409], ["Hf", 0.752, 0.4477, 0.9503], ["Hf", 0.9189, 0.7541, 0.5013], ["N", 0.4546, 0.6691, 0.7749], ["O", 0.5199, 0.57, 0.5723], ["N", 0.2806, 0.6517, 0.0759], ["Ta", 0.2001, 0.7887, 0.9945], ["O", 0.2769, 0.826, 0.6145], ["Hf", 0.5279, 0.512, 0.2132], ["Hf", 0.6225, 0.1503, 0.8292], ["N", 0.3739, 0.5921, 0.3099], ["O", 0.1918, 0.8543, 0.1919], ["O", 0.2461, 0.0696, 0.3389], ["O", 0.8603, 0.6587, 0.1318], ["O", 0.7344, 0.1767, 0.4996], ["O", 0.3115, 0.0291, 0.7825], ["O", 0.8323, 0.7777, 0.7974], ["Hf", 0.871, 0.5154, 0.6934], ["Hf", 0.1869, 0.9855, 0.6528], ["O", 0.7177, 0.2866, 0.8915], ["N", 0.565, 0.4095, 0.3759], ["O", 0.6004, 0.5115, 0.0333], ["Hf", 0.0866, 0.3967, 0.8634], ["O", 0.3839, 0.859, 0.3929], ["O", 0.7536, 0.0605, 0.724], ["O", 0.7715, 0.6611, 0.6008], ["O", 0.1585, 0.7793, 0.8297], ["Hf", 0.6471, 0.2315, 0.35], ["Ta", 0.0191, 0.0585, 0.9365], ["O", 0.8622, 0.5997, 0.3977], ["O", 0.5284, 0.1307, 0.6596], ["O", 0.8734, 0.966, 0.9235], ["O", 0.8184, 0.9081, 0.5554], ["O", 0.1777, 0.9823, 0.9896], ["Hf", 0.886, 0.4882, 0.2475], ["N", 0.0457, 0.0471, 0.7672], ["Hf", 0.8996, 0.2121, 0.1627], ["N", 0.5697, 0.8498, 0.6325], ["Hf", 0.3943, 0.4553, 0.4565], ["O", 0.3996, 0.3656, 0.6363], ["O", 0.0129, 0.1387, 0.5065], ["O", 0.9597, 0.3454, 0.7027], ["O", 0.9257, 0.5021, 0.8791], ["N", 0.1722, 0.4017, 0.0273], ["Hf", 0.8259, 0.7888, 0.9904], ["Hf", 0.4762, 0.6523, 0.9638], ["Hf", 0.0281, 0.7427, 0.2289], ["Hf", 0.3356, 0.3195, 0.9836], ["O", 0.4623, 0.1967, 0.3432], ["Hf", 0.1535, 0.2247, 0.4243], ["O", 0.0385, 0.8489, 0.6253], ["O", 0.5288, 0.7028, 0.1491], ["N", 0.7167, 0.1531, 0.1845], ["O", 0.8593, 0.3842, 0.0954], ["O", 0.9871, 0.0399, 0.1262], ["Hf", 0.6554, 0.0026, 0.5686], ["O", 0.7066, 0.5462, 0.2538], ["Hf", 0.723, 0.7392, 0.2611], ["N", 0.5839, 0.0214, 0.9573]]}, "structure_after_r2scan": {"lattice_angstrom": [[10.637, 0.124, 0.107], [0.124, 10.842, 0.16], [0.107, 0.16, 11.265]], "sites_fractional": [["O", 0.4018, 0.3923, 0.1386], ["Ta", 0.3807, 0.5261, 0.7349], ["N", 0.0604, 0.5581, 0.2471], ["O", 0.0121, 0.3514, 0.4769], ["Hf", 0.8944, 0.2472, 0.5805], ["Ta", 0.163, 0.6861, 0.6676], ["N", 0.2777, 0.1499, 0.5599], ["Hf", 0.2305, 0.4889, 0.1798], ["O", 0.3011, 0.1456, 0.0668], ["O", 0.8679, 0.8083, 0.3272], ["Hf", 0.6791, 0.5439, 0.4679], ["O", 0.8293, 0.3218, 0.2986], ["O", 0.7755, 0.406, 0.5793], ["O", 0.0198, 0.7899, 0.0391], ["N", 0.2824, 0.5988, 0.5593], ["Hf", 0.4502, 0.755, 0.5398], ["Hf", 0.3805, 0.03, 0.9362], ["Hf", 0.9, 0.9391, 0.7244], ["N", 0.4615, 0.9537, 0.1876], ["Hf", 0.1689, 0.0568, 0.1709], ["O", 0.7018, 0.5322, 0.7905], ["O", 0.4219, 0.4694, 0.8955], ["Ta", 0.6226, 0.017, 0.1146], ["Hf", 0.0861, 0.5277, 0.4407], ["N", 0.2028, 0.5432, 0.7801], ["O", 0.6487, 0.7284, 0.9324], ["O", 0.0796, 0.7275, 0.4032], ["O", 0.9902, 0.227, 0.964], ["N", 0.7333, 0.8828, 0.123], ["Ta", 0.3636, 0.2051, 0.7014], ["O", 0.0689, 0.2045, 0.2517], ["N", 0.016, 0.6065, 0.6057], ["Hf", 0.3683, 0.7616, 0.2335], ["N", 0.4482, 0.2035, 0.8682], ["N", 0.6035, 0.7226, 0.4097], ["N", 0.2297, 0.394, 0.3817], ["O", 0.3771, 0.8385, 0.9655], ["O", 0.2319, 0.2844, 0.8106], ["O", 0.5869, 0.0281, 0.4118], ["Ta", 0.4262, 0.0299, 0.3348], ["Hf", 0.6508, 0.7184, 0.7443], ["Hf", 0.7511, 0.4504, 0.9485], ["Hf", 0.9115, 0.7544, 0.5029], ["N", 0.4569, 0.6749, 0.783], ["O", 0.5216, 0.5706, 0.5815], ["N", 0.2837, 0.652, 0.0763], ["Ta", 0.1969, 0.7875, 0.9875], ["O", 0.2759, 0.8347, 0.6152], ["Hf", 0.5247, 0.5031, 0.2187], ["Hf", 0.631, 0.1542, 0.8304], ["N", 0.3702, 0.5846, 0.3037], ["O", 0.1868, 0.857, 0.1949], ["O", 0.2455, 0.0702, 0.3327], ["O", 0.8499, 0.664, 0.1342], ["O", 0.7511, 0.1728, 0.4868], ["O", 0.3101, 0.0337, 0.7696], ["O", 0.8303, 0.7823, 0.7977], ["Hf", 0.8699, 0.5097, 0.6951], ["Hf", 0.182, 0.9979, 0.6367], ["O", 0.7198, 0.2852, 0.903], ["N", 0.5613, 0.4036, 0.3819], ["O", 0.6034, 0.5083, 0.0443], ["Hf", 0.0895, 0.3999, 0.8671], ["O", 0.378, 0.8545, 0.3931], ["O", 0.7778, 0.0914, 0.7088], ["O", 0.7689, 0.6575, 0.6011], ["O", 0.1589, 0.7708, 0.8314], ["Hf", 0.6567, 0.2278, 0.3422], ["Ta", 0.0163, 0.0596, 0.9344], ["O", 0.8795, 0.569, 0.4121], ["O", 0.5387, 0.1393, 0.6644], ["O", 0.867, 0.9707, 0.9172], ["O", 0.8192, 0.9111, 0.5616], ["O", 0.1793, 0.9805, 0.9861], ["Hf", 0.8779, 0.4945, 0.236], ["N", 0.0535, 0.0412, 0.7722], ["Hf", 0.9, 0.2186, 0.1539], ["N", 0.5699, 0.8565, 0.6362], ["Hf", 0.3832, 0.4612, 0.4598], ["O", 0.4017, 0.3702, 0.637], ["O", 0.0309, 0.1144, 0.5342], ["O", 0.963, 0.3399, 0.7203], ["O", 0.925, 0.511, 0.8738], ["N", 0.1747, 0.4035, 0.0281], ["Hf", 0.8213, 0.7919, 0.9892], ["Hf", 0.4749, 0.6514, 0.9666], ["Hf", 0.0202, 0.7482, 0.2318], ["Hf", 0.3428, 0.3195, 0.9854], ["O", 0.475, 0.1889, 0.289], ["Hf", 0.1501, 0.2213, 0.4235], ["O", 0.0372, 0.8458, 0.6236], ["O", 0.5303, 0.6997, 0.1542], ["N", 0.7213, 0.1512, 0.1779], ["O", 0.8665, 0.3958, 0.0859], ["O", 0.9882, 0.0432, 0.1198], ["Hf", 0.6562, 0.0134, 0.5743], ["O", 0.7018, 0.5559, 0.2726], ["Hf", 0.6983, 0.7477, 0.2567], ["N", 0.5842, 0.0192, 0.9504]]}, "run_times": ["r²SCAN and HSE06 on the channel's crystal in our DFT code (8 atoms): 8 s on 16 vCPUs (Intel Xeon).", "melt, quench and vibrations of the glass with PET-MAD, 6 runs (99 atoms): 2,297 to 2,352 s each on 4 vCPUs (AMD EPYC).", "r²SCAN relaxation of the glass in our DFT code, 6 runs (99 atoms): 277 to 513 s each on 16 vCPUs (Intel Xeon).", "levels of the glass in our DFT code, once with HSE06 and twice with dielectric-dependent PBE0, 6 runs (99 atoms): 551 to 1,464 s each on 16 vCPUs (Intel Xeon).", "melt and quench of the insulator on the channel with PET-MAD, 10 runs (277 atoms): 806 to 3,951 s each on 16 vCPUs (AMD EPYC, Intel Xeon).", "r²SCAN relaxation of the stack in our DFT code, 10 runs (373 atoms): 247 to 814 s each on 16 vCPUs (Intel Xeon)."]}